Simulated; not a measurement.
{"material": "amorphous SiO₂/largely crystalline HfO₂ with an oxide layer of 50% P and 50% W", "family": "dipole layers between amorphous silica and largely crystalline hafnia", "design": {"dopant": "W", "codopant": "P", "share": 50}, "added_cations_1e14_per_cm2": {"P": 3.63, "W": 3.63}, "method": "Learned potentials made this structure. NEP89 quenched the two films, and PET-MAD relaxed them, and then, with every mass set to 25 u, melted the middle of the stack at 5000 K, held it at 3200 K for 4.5 ps, cooled it to 1400 K in 9 ps and then to 100 K, and relaxed it. r²SCAN at 500 eV (PAW, Γ point, dipole correction) then relaxed it for up to 12 steps, towards 0.12 eV/Å. Atoms tagged 0 stayed where the potentials put them, and those tagged 2 moved as one body. The undoped stacks' and crystalline oxides' values were calculated beforehand in the DFT code, with the same PAW files. A threshold shift is the vacuum step of a blank, which is the same stack with a layer of HfO₂, less this stack's. In trials with P alone, no chain of bonds joined the silica to the hafnia in 3 of 16 cells. The shift of such a cell is that of two separate faces with the oxide between them, and not of a bonded gate stack.", "check_against_measurements": "This method missed its check: for six elements, differences between mean shifts were 0.32 V off, where 0.25 was allowed and predicting no change gives 0.44. That supports a large change's direction, and not its size. The other quantities are unchecked. No measured shift was compared for P. No measured shift was compared for W.", "limits": "There is no silicon channel, gate metal or fixed charge, and the layer was put at the interface by hand. The potentials have no explicit long-range electrostatics. PET-MAD's energies favour large dipoles more than r²SCAN's do, so it probably exaggerates differences between layers. The slab's free faces can set its gap. The melt's height is fixed by an assumed volume for each oxide, which the added thickness mostly repeats.", "note": "This is one small glass. Its step scatters from glass to glass by 0.6 to 1.2 V, depending on the layer, so only the mean of many is a prediction. A state's shares are as the DFT code divides it among the atoms, and another division would give other shares.", "zero_of_the_shifts": "The blank only adds HfO₂ to HfO₂, which should shift nothing, yet its vacuum step lies 0.26 ± 0.05 V from that of the stack with no layer, for an unknown cause. So the zero of these shifts is unsure by about that much, and those from the blank were mostly more negative than the measured ones.", "threshold_shift_of_all_cells_V": {"mean": -0.335, "standard_error": 0.097, "cells": 124, "mean_from_the_stack_with_no_layer": -0.058}, "r2SCAN": {"vacuum_step_hafnia_less_silica_eV": -0.256, "slab_gap_eV": 3.02, "highest_filled_state_shares": {"O": 0.94, "Si": 0.0, "Hf": 0.06, "W": 0.0, "P": 0.0}, "lowest_empty_state_shares": {"O": 0.4, "Si": 0.01, "Hf": 0.04, "W": 0.54, "P": 0.0}, "threshold_shift_V": -0.199, "largest_force_left_eV_per_angstrom": 0.073, "dopants": {"P": {"effective_coordination_number": 3.92, "oxygen_bond_angstrom": 1.537, "share_of_its_oxygens_on_Si": 0.19, "share_of_its_oxygens_on_Hf": 0.75}, "W": {"effective_coordination_number": 4.34, "oxygen_bond_angstrom": 1.817, "share_of_its_oxygens_on_Si": 0.22, "share_of_its_oxygens_on_Hf": 0.56}}, "Si_O_Si_bridges": 43, "oxygens_on_one_Si": 10, "O_O_bonds": 0}, "structure_from_the_learned_potentials": {"cell_angstrom": [10.5, 10.5, 31.0], "elements": "O O Si Si Si O O O Si O O Si O O Si O Si O Si Si O O O O O Si O Si O O O O Si O Si Si O O Si O O O O Si O O O O O O Si O O Si O O O O O O Si O Si O Si Si O O O Si Si O O O O O O O Hf O O Hf O Hf O Hf Hf O Hf O Hf Hf O O Hf O O O Hf O O O O O O Hf O O Hf O O Hf O O Hf O Hf O Hf O Hf Hf Hf O Hf O Hf O O O Hf O O O O O O O O O Hf O O Hf O W O O O O O P P W O W O O O O O O O O O O O W O P P O O O", "tags": "111000111001100110111010000111100000001000100111101011110011111010111000221111211121221112211211222122211221112111112111122122111212121122111112111111111111111111111111111111", "positions_angstrom": [[3.689, 8.936, 9.864], [9.903, 1.005, 10.437], [0.675, 6.431, 10.964], [5.177, 0.056, 6.983], [10.236, 8.836, 7.369], [8.065, 0.122, 8.682], [3.566, 4.347, 12.04], [1.656, 10.431, 10.504], [7.089, 9.847, 14.897], [1.141, 4.42, 7.763], [4.697, 5.555, 5.802], [2.144, 3.699, 11.628], [9.053, 0.93, 13.075], [2.021, 5.082, 5.398], [1.091, 3.98, 6.196], [1.461, 7.834, 11.232], [7.135, 9.029, 11.801], [6.965, 6.523, 6.946], [9.187, 10.186, 9.763], [4.831, 4.75, 9.622], [0.978, 6.301, 9.383], [5.476, 10.496, 8.546], [8.033, 6.777, 9.336], [4.266, 1.364, 6.584], [8.49, 2.088, 6.953], [3.159, 6.142, 5.928], [2.283, 10.496, 5.612], [4.802, 10.16, 9.959], [1.177, 5.008, 11.581], [1.916, 2.657, 10.371], [4.872, 6.057, 10.647], [9.384, 10.019, 6.573], [2.674, 8.983, 6.126], [4.204, 9.258, 6.704], [2.622, 1.268, 6.596], [8.585, 3.684, 6.61], [8.774, 4.814, 7.79], [2.877, 6.382, 7.515], [2.387, 1.208, 9.785], [6.706, 0.15, 6.377], [2.934, 7.616, 5.244], [1.292, 8.655, 6.958], [3.166, 9.312, 12.352], [8.154, 0.487, 7.104], [1.854, 2.555, 6.018], [8.492, 9.508, 11.047], [3.218, 4.64, 9.373], [7.135, 9.327, 13.377], [5.545, 3.538, 10.422], [9.471, 7.399, 7.176], [4.307, 5.783, 12.167], [7.084, 4.106, 6.019], [7.64, 4.881, 11.213], [9.135, 1.788, 11.611], [5.9, 9.779, 11.071], [7.128, 7.425, 11.667], [10.009, 3.853, 5.763], [5.543, 4.683, 8.166], [6.481, 0.797, 15.032], [9.64, 6.603, 11.363], [8.098, 6.384, 10.908], [6.554, 3.036, 12.915], [2.449, 9.08, 10.919], [2.164, 1.002, 8.156], [6.829, 3.483, 11.418], [2.068, 5.464, 8.579], [0.391, 1.868, 14.728], [3.941, 1.019, 10.25], [8.607, 2.748, 14.851], [8.352, 6.4, 7.808], [6.032, 5.204, 6.692], [10.206, 9.215, 8.95], [9.35, 3.34, 24.111], [1.845, 10.2, 23.492], [2.209, 1.823, 21.873], [7.062, 3.93, 19.163], [9.603, 6.84, 20.239], [2.196, 3.342, 19.975], [3.287, 8.601, 23.941], [4.748, 1.528, 22.086], [7.702, 4.284, 22.115], [8.653, 5.073, 20.549], [9.929, 8.684, 25.756], [5.823, 3.666, 22.827], [1.875, 1.606, 25.417], [3.056, 1.564, 23.754], [4.944, 7.818, 16.737], [5.061, 5.732, 22.878], [6.528, 2.769, 14.883], [4.104, 3.382, 23.907], [8.662, 1.421, 23.906], [0.872, 0.103, 21.758], [0.24, 8.658, 21.625], [6.786, 4.757, 24.652], [5.978, 0.066, 22.798], [2.029, 7.754, 19.765], [9.741, 7.034, 23.87], [7.188, 7.747, 25.682], [5.912, 6.621, 24.731], [4.521, 6.956, 20.353], [9.856, 10.176, 23.616], [1.48, 3.556, 23.618], [1.956, 8.652, 25.571], [6.723, 2.122, 23.739], [4.152, 8.845, 18.404], [0.602, 6.927, 25.331], [1.699, 6.816, 23.632], [4.85, 3.807, 20.835], [5.957, 7.434, 21.764], [2.333, 5.13, 21.933], [1.868, 5.031, 25.64], [1.68, 1.934, 17.262], [2.961, 1.467, 18.522], [9.845, 2.99, 12.563], [9.064, 8.69, 20.456], [7.612, 8.823, 21.772], [8.695, 5.244, 23.872], [6.964, 6.245, 20.406], [0.925, 3.601, 21.639], [7.824, 2.308, 10.864], [1.206, 6.801, 21.446], [2.999, 5.177, 23.932], [0.487, 3.389, 25.312], [3.415, 5.034, 18.583], [8.358, 8.544, 24.277], [9.871, 1.424, 25.599], [3.886, 2.073, 20.317], [10.136, 5.188, 22.083], [10.002, 0.067, 20.163], [7.355, 10.337, 24.275], [5.348, 5.374, 19.414], [9.892, 5.215, 25.652], [6.366, 8.805, 15.891], [5.372, 8.392, 23.494], [7.408, 6.863, 23.253], [2.931, 8.095, 22.02], [3.917, 6.767, 24.992], [4.283, 0.025, 24.179], [0.288, 8.473, 16.787], [7.579, 0.979, 21.705], [8.857, 1.645, 20.444], [4.131, 1.162, 13.444], [6.385, 2.834, 16.995], [0.663, 10.274, 25.205], [5.57, 5.633, 13.169], [2.557, 1.39, 14.031], [5.116, 9.333, 21.124], [9.788, 3.418, 20.152], [0.094, 0.676, 17.417], [7.977, 1.669, 18.595], [8.637, 9.092, 18.437], [2.038, 4.522, 18.94], [5.485, 5.213, 14.695], [2.563, 8.322, 13.868], [1.903, 2.673, 12.872], [3.522, 8.706, 20.105], [8.661, 9.87, 15.515], [6.904, 4.911, 15.13], [10.177, 1.794, 22.141], [4.74, 3.87, 14.807], [3.379, 6.858, 12.945], [3.374, 8.44, 15.454], [4.732, 6.316, 15.399], [2.887, 1.957, 15.719], [1.374, 3.869, 17.703], [1.078, 5.43, 19.666], [1.863, 10.229, 14.198], [9.632, 9.678, 17.052], [5.742, 6.45, 17.85], [6.729, 2.562, 18.427], [9.643, 2.157, 13.938], [5.573, 1.867, 19.16], [1.003, 7.675, 14.055], [2.616, 10.272, 20.494]]}, "structure_after_r2SCAN": {"cell_angstrom": [10.5, 10.5, 31.0], "elements": "O O Si Si Si O O O Si O O Si O O Si O Si O Si Si O O O O O Si O Si O O O O Si O Si Si O O Si O O O O Si O O O O O O Si O O Si O O O O O O Si O Si O Si Si O O O Si Si O O O O O O O Hf O O Hf O Hf O Hf Hf O Hf O Hf Hf O O Hf O O O Hf O O O O O O Hf O O Hf O O Hf O O Hf O Hf O Hf O Hf Hf Hf O Hf O Hf O O O Hf O O O O O O O O O Hf O O Hf O W O O O O O P P W O W O O O O O O O O O O O W O P P O O O", "tags": "111000111001100110111010000111100000001000100111101011110011111010111000221111211121221112211211222122211221112111112111122122111212121122111112111111111111111111111111111111", "positions_angstrom": [[3.696, 8.933, 9.869], [9.898, 0.996, 10.458], [0.678, 6.413, 10.966], [5.177, 0.056, 6.983], [10.236, 8.836, 7.369], [8.065, 0.122, 8.682], [3.562, 4.319, 12.051], [1.668, 10.42, 10.515], [7.01, 9.848, 14.918], [1.141, 4.42, 7.763], [4.697, 5.555, 5.802], [2.138, 3.672, 11.65], [9.05, 0.934, 13.11], [2.021, 5.082, 5.398], [1.091, 3.98, 6.196], [1.478, 7.812, 11.218], [7.12, 9.029, 11.817], [6.965, 6.523, 6.946], [9.181, 10.182, 9.771], [4.827, 4.753, 9.626], [0.973, 6.289, 9.384], [5.476, 10.496, 8.546], [8.034, 6.776, 9.336], [4.266, 1.364, 6.584], [8.49, 2.088, 6.953], [3.159, 6.142, 5.928], [2.283, 10.496, 5.612], [4.804, 10.158, 9.958], [1.177, 4.988, 11.586], [1.913, 2.641, 10.385], [4.834, 6.054, 10.667], [9.384, 10.019, 6.573], [2.674, 8.983, 6.126], [4.204, 9.258, 6.704], [2.622, 1.268, 6.596], [8.585, 3.684, 6.61], [8.774, 4.814, 7.79], [2.877, 6.382, 7.515], [2.388, 1.198, 9.789], [6.706, 0.15, 6.377], [2.934, 7.616, 5.244], [1.292, 8.655, 6.958], [3.159, 9.275, 12.376], [8.154, 0.487, 7.104], [1.854, 2.555, 6.018], [8.478, 9.511, 11.058], [3.215, 4.63, 9.364], [7.065, 9.321, 13.394], [5.55, 3.546, 10.424], [9.471, 7.399, 7.176], [4.269, 5.772, 12.192], [7.084, 4.106, 6.019], [7.642, 4.885, 11.208], [9.134, 1.778, 11.639], [5.895, 9.78, 11.072], [7.131, 7.426, 11.669], [10.009, 3.853, 5.763], [5.543, 4.683, 8.166], [6.524, 0.851, 14.999], [9.645, 6.595, 11.361], [8.101, 6.388, 10.911], [6.535, 3.074, 12.928], [2.461, 9.066, 10.932], [2.164, 1.002, 8.156], [6.828, 3.491, 11.43], [2.068, 5.464, 8.579], [0.375, 1.864, 14.76], [3.943, 1.017, 10.249], [8.618, 2.81, 14.85], [8.352, 6.4, 7.808], [6.032, 5.204, 6.692], [10.206, 9.215, 8.95], [9.146, 3.38, 24.196], [1.64, 10.24, 23.577], [2.006, 1.859, 21.955], [6.885, 3.984, 19.192], [9.42, 6.862, 20.324], [2.027, 3.37, 20.072], [3.083, 8.641, 24.025], [4.541, 1.564, 22.16], [7.508, 4.311, 22.195], [8.461, 5.106, 20.627], [9.725, 8.724, 25.84], [5.632, 3.715, 22.932], [1.671, 1.646, 25.502], [2.852, 1.604, 23.839], [4.774, 7.868, 16.782], [4.861, 5.774, 22.967], [6.536, 2.817, 14.912], [3.9, 3.422, 23.991], [8.457, 1.461, 23.991], [0.676, 0.136, 21.836], [0.047, 8.688, 21.71], [6.581, 4.797, 24.736], [5.766, 0.111, 22.901], [1.846, 7.774, 19.839], [9.537, 7.074, 23.954], [6.983, 7.787, 25.767], [5.708, 6.661, 24.815], [4.338, 7.004, 20.408], [9.651, 10.216, 23.7], [1.276, 3.596, 23.702], [1.752, 8.692, 25.655], [6.509, 2.159, 23.841], [3.958, 8.88, 18.462], [0.397, 6.967, 25.415], [1.494, 6.856, 23.717], [4.682, 3.843, 20.91], [5.751, 7.475, 21.849], [2.132, 5.167, 22.01], [1.663, 5.071, 25.725], [1.546, 1.913, 17.26], [2.74, 1.492, 18.592], [9.858, 2.984, 12.574], [8.889, 8.71, 20.537], [7.416, 8.846, 21.816], [8.49, 5.284, 23.956], [6.752, 6.256, 20.503], [0.724, 3.636, 21.726], [7.824, 2.304, 10.898], [1.016, 6.831, 21.516], [2.794, 5.217, 24.016], [0.283, 3.429, 25.396], [3.227, 5.03, 18.645], [8.153, 8.584, 24.362], [9.667, 1.464, 25.684], [3.71, 2.121, 20.394], [9.935, 5.228, 22.168], [9.782, 0.11, 20.264], [7.15, 10.377, 24.36], [5.151, 5.419, 19.483], [9.687, 5.255, 25.736], [6.145, 8.909, 15.904], [5.167, 8.432, 23.578], [7.201, 6.908, 23.339], [2.752, 8.125, 22.103], [3.713, 6.807, 25.077], [4.078, 0.065, 24.263], [0.192, 8.301, 16.785], [7.37, 1.014, 21.815], [8.649, 1.686, 20.561], [4.12, 1.113, 13.498], [6.347, 2.856, 17.006], [0.459, 10.314, 25.29], [5.545, 5.665, 13.177], [2.549, 1.365, 14.078], [4.905, 9.382, 21.195], [9.592, 3.448, 20.248], [0.043, 0.537, 17.404], [7.77, 1.681, 18.721], [8.583, 9.035, 18.472], [1.848, 4.513, 19.006], [5.488, 5.267, 14.713], [2.454, 8.279, 13.864], [1.914, 2.643, 12.896], [3.329, 8.748, 20.174], [8.56, 9.75, 15.553], [6.91, 4.977, 15.13], [9.976, 1.836, 22.24], [4.745, 3.924, 14.839], [3.287, 6.799, 12.977], [3.142, 8.32, 15.514], [4.745, 6.385, 15.395], [2.863, 1.905, 15.776], [1.205, 3.824, 17.773], [0.885, 5.431, 19.714], [1.833, 10.207, 14.194], [9.574, 9.54, 17.062], [5.547, 6.514, 17.918], [6.567, 2.611, 18.469], [9.639, 2.17, 13.958], [5.339, 1.978, 19.131], [0.868, 7.686, 13.96], [2.392, 10.292, 20.572]]}, "run_times": ["melt and quench of 2 cells with the learned potential PET-MAD, 64 runs (174 atoms): 2,220 to 6,675 s each on 4 vCPUs (AMD EPYC, Intel Xeon).", "r²SCAN relaxation, 128 runs (174 atoms): 137 to 687 s each on 16 vCPUs (AMD EPYC, Intel Xeon).", "HSE06 single point, 4 runs (174 atoms): 412 to 804 s each on 16 vCPUs (AMD EPYC, Intel Xeon)."]}